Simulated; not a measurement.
{"formula": "C6H18O8P2Zn", "space_group": "C2/c", "property": "band gap", "method": {"name": "HSE06, without phonons or spin–orbit coupling, but for the values that name the coupling", "program": "dft"}, "notes": ["Coordinates of k are in the reciprocal axes of the conventional cell."], "caution": "The crystal's structure or ground state is in some doubt; see the notes after the results.", "structure": {"cell": {"a": 19.58, "b": 8.103, "c": 8.14, "beta": 101.23}, "sites": [["Zn", "4e", 0, 0.0568, 0.25], ["H", "8f", 0.0394, 0.3169, 0.5225], ["H", "8f", 0.0844, 0.3799, 0.6942], ["H", "8f", 0.0903, 0.4694, 0.9871], ["H", "8f", 0.136, 0.2411, 0.3542], ["H", "8f", 0.1667, 0.0157, 0.1701], ["H", "8f", 0.1835, 0.3841, 0.2593], ["H", "8f", 0.2122, 0.1592, 0.0681], ["H", "8f", 0.2075, 0.2709, 0.6378], ["H", "8f", 0.2459, 0.0716, 0.438], ["C", "8f", 0.1693, 0.1459, 0.1359], ["C", "8f", 0.1806, 0.2534, 0.2929], ["C", "8f", 0.2464, 0.2052, 0.4165], ["P", "8f", 0.0904, 0.1909, 0.991], ["O", "8f", 0.0291, 0.1977, 0.0826], ["O", "8f", 0.0811, 0.0697, 0.8468], ["O", "8f", 0.0806, 0.3811, 0.5727], ["O", "8f", 0.0984, 0.3668, 0.9151]], "relaxed_in": "r²SCAN+rVV10", "starting_structure": "a measured one from the Crystallography Open Database"}, "values": {"band_gap_eV": 7.2, "gap_type": "indirect, but nearly direct", "valence_top_at": "zone-boundary point k = (1, 0, 0)", "conduction_bottom_at": "Γ", "least_direct_gap_eV": 7.22, "least_direct_gap_at": "Γ", "band_gap_with_spin_orbit_eV": 7.2}, "ground_state": {"method": "r²SCAN+rVV10", "program": "dft", "energy_above_hull_meV_per_atom": 42, "band_gap_eV": 5.97, "magnetic_order": "none"}, "notes_on_the_results": {"notes": ["Spin–orbit coupling doesn't change the gap in r²SCAN on this structure, and so is taken not to change HSE06's.", "The remaining notes are on the crystal's structure and ground state.", "Its volume ends 6% smaller than in the measured structure from which it began."], "on_the_method": {"known_error": "In our tests on 19 crystals other than halides to which it gave over 6 eV, HSE06 missed the measured gap, mostly an edge of absorption, by 0.65 eV on average, and was usually too narrow."}}, "run_times": {"this_property": ["HSE06 single point with band energies (70 atoms, 9 k-points, bands at 6 k-points): 48 s on 16 vCPUs (AMD EPYC).", "r²SCAN single point, 2 runs (70 atoms): 7 s (15 k-points) and 19 s (75 k-points) on 16 vCPUs (AMD EPYC).", "r²SCAN single point with band energies, 3 runs (70 atoms, 15 k-points): from 11 s (bands at 17 k-points) to 26 s (bands at 51 k-points) on 16 vCPUs (AMD EPYC), summing to 49 s.", "r²SCAN+SOC single point with band energies (70 atoms, 15 k-points, with a search for the band edges over many further k-points): 49 s on 16 vCPUs (AMD EPYC).", "Together these used 46 vCPU-minutes.", "Of these, the runs added for a study of the band edges with spin–orbit coupling (methods run: r²SCAN, r²SCAN+SOC) used 33 vCPU-minutes.", "A calculation may also rest on runs that weren't added for it."]}}